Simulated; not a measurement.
{"material": "amorphous Ti₇₀Al₃₀ oxide", "family": "amorphous high-κ oxides", "design": {"base": "Ti", "second": "Al", "second_percent": 30, "third": null, "third_percent": 0, "fourth": null, "fourth_percent": 0, "nitrogen": 0}, "nominal_atomic_percent": {"Al": 10.53, "O": 64.91, "Ti": 24.56}, "method": "One cell of this glass, which learned potentials quenched from the melt and DFT then relaxed. One cell's values scatter about the glass's. Springs kept the hot anions from pairing. So fast a quench leaves more disorder than a real glass has, and the composition may really crystallise or unmix. VASP then calculated the cells in r²SCAN+rVV10 at one k-point, without spin. A cell counts as relaxed if no force is over 0.15 eV/Å. A learned potential proposes how the ions follow a strain or a field, and directions in which it slides are pinned. That can leave one cell's modulus a fifth too high. The moduli are Voigt's averages, an upper bound. Neighbours are counted within 1.32 times the cation's usual distance to its three nearest anions, and their means are over the cations. The mean bond length averages each kind of bond's median. The formation energy is from the elements' crystals and molecules, whose runs had their own cutoff and k-meshes, with no correction. The electrons' responses are plain r²SCAN's. The spectrum is of independent electrons on a finer mesh, with the empty bands raised by HSE06's shift. Tauc's line is fitted where α is 30,000 to 200,000 per cm, and no gap is given where it ends well below the cells' lowest transitions. The index is at 633 nm, from ε∞ in a finite field, with that spectrum's dispersion.", "check_against_measurements": {"summary": "Against measurements on dense films and bulk glasses of oxides and oxynitrides, this method's mean error, and its root-mean-square error in a change, were: density 1% low and 5% (45 cases); Young's modulus 18% low and 21% (29 cases); index 1% high and 3% (34 cases); dielectric constant κ 3% low and 37% (76 cases); Tauc gap 13% low and 23% (31 cases, and 1 with no value). Over amorphous materials of all sorts, they were 1% high and 2% for 50 bond lengths, and 1% high and 13% for 53 coordination numbers. No formation energy or thermal conductivity was compared.", "properties": {"density": {"bar": "met", "least_change_taken_as_resolved": "12%"}, "Young's modulus": {"bar": "missed, with an error in a change of 21% (23% among films), against a bar of 11% and 64% for predicting no change", "least_change_taken_as_resolved": "26%"}, "refractive index": {"bar": "missed, with an error in a change of 4.1% among films, against a bar of 3.5% and 19% for predicting no change", "least_change_taken_as_resolved": "7%"}, "dielectric constant κ": {"bar": "missed, with an error in a change of 37% (45% among films), against a bar of 15% and 90% for predicting no change", "least_change_taken_as_resolved": "57%"}, "Tauc gap": {"bar": "missed, with an error in a change of 23%, against a bar of 9% and 39% for predicting no change", "least_change_taken_as_resolved": "26%"}, "mean bond length": {"bar": "missed, with an error in a change of 2.7% among films, against a bar of 2% and 22% for predicting no change", "least_change_taken_as_resolved": "4%"}, "mean coordination number": {"bar": "missed, with an error in a change of 13% (15% among films), against a bar of 10% and 69% for predicting no change", "least_change_taken_as_resolved": "17%"}}}, "atoms_in_the_cell": {"Al": 10, "O": 63, "Ti": 24}, "density_g_per_cm3": 3.671, "youngs_modulus_gpa": 131.06, "mean_coordination": 5.382, "mean_bond_length_angstrom": 1.906, "formation_energy_ev_per_atom": -3.261, "static_dielectric_constant": 20.864, "refractive_index": 2.218, "tauc_gap_ev": 4.083, "bulk_modulus_gpa": 123.116, "shear_modulus_gpa": 49.547, "electronic_dielectric_constant": 4.663, "hse06_gap_between_levels_at_gamma_ev": 4.124, "failures": [], "structure_from_the_learned_potential": {"cubic_cell_side_angstrom": 10.318, "positions_angstrom": {"Al": [[5.142, 0.74, 3.848], [5.068, 5.449, 6.722], [10.166, 5.64, 5.705], [6.872, 0.073, 6.194], [2.463, 5.488, 4.626], [6.173, 8.974, 1.681], [7.065, 7.529, 5.828], [1.033, 0.158, 2.831], [8.85, 6.033, 8.12], [1.142, 6.72, 9.878]], "O": [[5.785, 0.149, 0.772], [8.608, 3.35, 8.973], [4.929, 5.525, 10.105], [4.922, 2.37, 4.85], [8.193, 5.63, 1.907], [1.298, 6.732, 5.216], [5.008, 6.85, 7.816], [6.303, 5.905, 5.538], [2.613, 6.307, 0.545], [3.723, 2.51, 7.27], [5.335, 8.873, 9.005], [6.962, 3.673, 3.924], [8.604, 1.819, 2.53], [10.105, 0.057, 4.11], [0.486, 1.789, 9.885], [3.792, 4.217, 1.676], [5.286, 7.529, 1.098], [3.725, 0.109, 4.746], [3.09, 3.909, 3.875], [7.572, 9.903, 7.814], [7.898, 9.185, 2.191], [9.544, 0.949, 7.301], [2.337, 4.448, 8.533], [7.439, 7.473, 4.061], [3.488, 5.063, 6.095], [7.782, 7.369, 7.457], [5.55, 5.405, 2.914], [6.29, 1.624, 9.143], [9.743, 8.738, 9.125], [7.531, 5.824, 9.442], [5.233, 0.497, 6.96], [1.787, 1.739, 5.923], [1.755, 3.845, 0.505], [5.741, 4.155, 7.683], [4.98, 1.892, 2.446], [3.381, 6.712, 3.378], [0.553, 9.351, 6.455], [5.123, 9.315, 3.107], [9.589, 3.549, 0.87], [0.059, 10.108, 1.409], [2.979, 9.761, 7.424], [4.095, 2.624, 9.959], [1.054, 5.108, 2.836], [8.419, 0.419, 10.313], [7.242, 2.039, 6.584], [1.915, 7.419, 8.436], [8.288, 9.182, 5.648], [6.688, 3.384, 0.841], [5.851, 8.776, 5.984], [6.868, 0.618, 4.415], [10.065, 7.031, 7.005], [1.368, 1.872, 2.518], [2.221, 9.233, 3.065], [8.927, 4.778, 6.799], [3.38, 7.965, 5.812], [9.137, 5.523, 4.237], [7.342, 8.389, 10.311], [9.996, 7.815, 3.353], [9.44, 2.415, 5.227], [0.489, 3.151, 7.639], [1.148, 4.397, 5.527], [10.289, 7.299, 0.877], [10.212, 5.531, 9.286]], "Ti": [[1.653, 7.876, 6.726], [9.225, 8.869, 7.386], [3.415, 0.87, 6.392], [5.501, 2.002, 0.568], [5.653, 2.406, 7.567], [4.925, 3.509, 3.457], [9.887, 6.152, 2.597], [6.833, 10.099, 9.439], [4.567, 8.716, 7.317], [8.893, 2.899, 7.25], [8.041, 4.421, 0.357], [4.083, 6.197, 1.676], [3.445, 4.33, 10.0], [7.149, 5.595, 3.763], [9.61, 1.497, 0.862], [0.433, 3.588, 9.473], [0.168, 0.89, 5.81], [3.567, 8.579, 3.971], [8.732, 8.959, 3.792], [8.0, 2.164, 4.113], [9.209, 8.84, 0.552], [2.171, 3.614, 6.825], [1.983, 3.575, 2.349], [5.961, 6.99, 9.529]]}}, "structure_relaxed_by_dft": {"cubic_cell_side_angstrom": 10.315, "positions_angstrom": {"Al": [[5.142, 0.732, 3.837], [5.06, 5.454, 6.707], [10.153, 5.638, 5.703], [6.871, 0.086, 6.201], [2.451, 5.483, 4.605], [6.174, 8.957, 1.677], [7.056, 7.529, 5.826], [1.048, 0.15, 2.816], [8.845, 6.03, 8.112], [1.141, 6.707, 9.885]], "O": [[5.78, 0.141, 0.781], [8.576, 3.347, 8.976], [4.938, 5.511, 10.091], [4.922, 2.371, 4.845], [8.179, 5.641, 1.907], [1.293, 6.727, 5.2], [5.003, 6.848, 7.804], [6.289, 5.915, 5.52], [2.611, 6.276, 0.541], [3.732, 2.528, 7.26], [5.329, 8.871, 9.0], [6.971, 3.68, 3.917], [8.616, 1.808, 2.536], [10.129, 0.05, 4.106], [0.473, 1.781, 9.885], [3.795, 4.211, 1.677], [5.276, 7.522, 1.089], [3.733, 0.103, 4.749], [3.087, 3.905, 3.875], [7.558, 9.896, 7.814], [7.896, 9.181, 2.193], [9.545, 0.937, 7.294], [2.341, 4.443, 8.524], [7.457, 7.48, 4.069], [3.479, 5.068, 6.081], [7.779, 7.372, 7.451], [5.554, 5.395, 2.897], [6.298, 1.616, 9.152], [9.716, 8.732, 9.127], [7.53, 5.825, 9.431], [5.234, 0.515, 6.957], [1.792, 1.749, 5.912], [1.764, 3.826, 0.509], [5.76, 4.161, 7.653], [4.976, 1.893, 2.45], [3.388, 6.703, 3.381], [0.554, 9.34, 6.454], [5.134, 9.304, 3.111], [9.579, 3.548, 0.864], [0.053, 10.101, 1.408], [2.989, 9.787, 7.427], [4.111, 2.637, 9.938], [1.069, 5.124, 2.852], [8.403, 0.411, 0.006], [7.244, 2.017, 6.599], [1.895, 7.411, 8.435], [8.289, 9.202, 5.65], [6.695, 3.37, 0.857], [5.847, 8.783, 5.981], [6.865, 0.623, 4.419], [10.056, 7.025, 6.994], [1.394, 1.861, 2.525], [2.233, 9.222, 3.054], [8.922, 4.77, 6.8], [3.371, 7.963, 5.807], [9.132, 5.518, 4.229], [7.326, 8.384, 0.008], [9.996, 7.815, 3.364], [9.436, 2.408, 5.224], [0.48, 3.143, 7.644], [1.134, 4.395, 5.532], [10.289, 7.294, 0.882], [10.203, 5.528, 9.282]], "Ti": [[1.639, 7.854, 6.719], [9.216, 8.883, 7.385], [3.422, 0.89, 6.383], [5.495, 1.998, 0.569], [5.654, 2.414, 7.582], [4.923, 3.512, 3.457], [9.889, 6.162, 2.59], [6.811, 10.091, 9.437], [4.556, 8.725, 7.312], [8.893, 2.888, 7.263], [8.031, 4.427, 0.351], [4.09, 6.186, 1.689], [3.442, 4.343, 10.001], [7.165, 5.599, 3.739], [9.578, 1.494, 0.868], [0.443, 3.573, 9.486], [0.178, 0.89, 5.801], [3.573, 8.574, 3.98], [8.73, 8.968, 3.797], [7.995, 2.168, 4.119], [9.201, 8.835, 0.56], [2.173, 3.622, 6.82], [1.982, 3.575, 2.356], [5.955, 6.992, 9.521]]}}, "run_times": ["melt and quench on the learned potential PET-MAD-S 1.6 (with VASP's single points, to correct its pressure), 6 runs (97 to 102 atoms): 3,220 to 7,972 s each on 4 vCPUs (AMD EPYC, Intel Xeon).", "r²SCAN+rVV10 relaxation in VASP, 6 runs (97 to 102 atoms): 790 to 5,693 s each on 16 vCPUs (AMD EPYC, Intel Xeon).", "r²SCAN response to a field in VASP, 4 runs (97 atoms): 751 to 1,903 s each on 16 vCPUs (AMD EPYC, Intel Xeon).", "r²SCAN+rVV10 force constants in VASP, 4 runs (97 atoms): 517 to 1,872 s each on 16 vCPUs (Intel Xeon).", "r²SCAN+rVV10 elastic constants in VASP, 6 runs (97 to 102 atoms): 797 to 3,746 s each on 16 vCPUs (AMD EPYC, Intel Xeon).", "HSE06 levels in VASP, 4 runs (97 atoms): 128 to 283 s each on 16 vCPUs (AMD EPYC, Intel Xeon).", "r²SCAN optical spectrum in VASP, 4 runs (97 atoms): 378 to 709 s each on 16 vCPUs (AMD EPYC, Intel Xeon).", "r²SCAN response to a field in VASP (again, by damped steps, as the Born charges had missed their sum rule) (97 atoms): 2,454 s on 16 vCPUs (AMD EPYC)."]}